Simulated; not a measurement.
{"formula": "Lu3Ti4O12", "space_group": "Pnma", "property": "magnetic ground state among collinear orders", "method": {"name": "r²SCAN+U (U = 1.4 eV on Ti)", "program": "dft", "known_error": "On oxides and halides with a U in our tests, it told rightly whether a magnet has a net moment or is an antiferromagnet in 158 of 184, missed measured ordered moments by 0.3 μB on average, and gave an order to 10 of 11 that really have none. Its competing phases and elements may have used any of our builds. Put on one zero, their energies agreed within 0.13 meV per atom in nine of ten, but about one magnetic run in fifty ended in another state."}, "notes": ["The moments are spins alone, and a site's is that within a sphere whose radius is about 0.4 of its atom's shortest bond.", "A label such as Ti1 counts that element's sites, in the structure's order.", "A U can give moments to a compound with one d electron that really has none, as it does the metal SrVO₃, and VO₂, whose ions really pair."], "caution": "Some of these results are doubtful; see the notes after them.", "structure": {"cell": {"a": 22.03, "b": 7.398, "c": 5.205}, "sites": [["Lu", "4c", 0.0268, 0.25, 0.0469], ["Lu", "4c", 0.1694, 0.25, 0.5884], ["Lu", "4c", 0.2904, 0.25, 0.0558], ["Ti", "8d", 0.0605, 0.5141, 0.5534], ["Ti", "8d", 0.1764, 0.5029, 0.0659], ["O", "4c", 0.0726, 0.25, 0.4444], ["O", "4c", 0.1957, 0.25, 0.1873], ["O", "4c", 0.3192, 0.25, 0.4652], ["O", "4c", 0.4444, 0.25, 0.1939], ["O", "8d", 0.0129, 0.5489, 0.2433], ["O", "8d", 0.1111, 0.0737, 0.8803], ["O", "8d", 0.1458, 0.5449, 0.404], ["O", "8d", 0.2342, 0.0572, 0.7854]], "relaxed_in": "r²SCAN+U (U = 1.4 eV on Ti)", "starting_structure": "a guess, made by putting other elements into another crystal's structure, and relaxing or resizing it with learned potentials"}, "values": {"magnetic_order": "antiferromagnetic", "kind_of_order_is_decided_in_this_method": false, "net_moment_μB_per_formula_unit": 0.0, "site_moments_μB": {"Ti1": [0.33, -0.33]}, "list_of_orders": [{"order": "spins opposed in half of the Ti1–Ti1 pairs at 3.49 Å, half at 3.91 Å, none at 5.20 Å and half at 8.75 Å", "energy_meV_per_magnetic_atom": -0.4}, {"order": "the ground state's order (spins opposed in all of the Ti1–Ti1 pairs at 3.49 Å, all at 3.91 Å, none at 5.20 Å and none at 8.75 Å)", "energy_meV_per_magnetic_atom": -0.4}, {"order": "spins opposed in all of the Ti1–Ti1 pairs at 3.49 Å, all at 3.91 Å, none at 5.20 Å and all at 8.75 Å", "energy_meV_per_magnetic_atom": -0.4}, {"order": "spins opposed in all of the Ti1–Ti1 pairs at 3.49 Å, all at 3.91 Å, all at 5.20 Å and half at 8.75 Å", "energy_meV_per_magnetic_atom": -0.2}, {"order": "parallel spins", "energy_meV_per_magnetic_atom": 0}]}, "ground_state": {"method": "r²SCAN+U", "program": "dft", "energy_above_hull_meV_per_atom": 0}, "notes_on_the_results": {"notes": ["By their coarse meshes of k-points, the list's energies can be several meV off.", "The lowest orders that were compared lie within 1 meV per magnetic atom of each other, so in this method the crystal would order only below about 10 K, if at all, unless other pairs of spins couple more strongly.", "The magnetic order is undecided, since the lowest states are too close to rank with confidence. One of them has a net moment of 0.5 μB per formula unit, and the values are for another. Spins are parallel out to 2.73 Å, and opposed in all of the Ti1–Ti1 pairs at 3.49 Å and in all at 3.91 Å. The spins form alternating (010) layers, 3.7 Å apart. The pairs that O bridges at over 140° are Ti–O–Ti at 3.91 Å (144°), all opposed.", "This is the lowest state found from 31 collinear starts. The list's distances and energies, per magnetic atom, are from rougher runs with fewer k-points, on the structure relaxed from parallel spins. With the full k-points, and relaxed only where that promised a gain, this state lies 0.4 meV per magnetic atom below parallel spins. Relaxing this order promised next to no gain, so its structure is the one to which the parallel start relaxed. The order that is lowest in the list ends 0.2 meV per magnetic atom above this one. The gap depends on the order: in r²SCAN+U and on the same k-points, another state, with a net moment of 0.5 μB per formula unit, has a gap that is 0.07 eV narrower. The list leaves out further states, from 0.0 up. The atoms that count as magnetic here are half of the Ti."]}}